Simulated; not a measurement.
{"formula": "CaSb2O4", "space_group": "C2/m", "property": "refractive index and optical absorption", "method": {"name": "r²SCAN+rVV10 by independent particles, moved to HSE06's gap, without excitons, local fields, phonons or spin–orbit coupling", "program": "dft", "known_error": "In our tests on 54 crystals with direct gaps over 1.2 eV, it missed the refractive index measured below the gap by 3% on average, while Abbe numbers were about a quarter too high, and absorption near the edge was often only half the measured."}, "notes": ["Local fields would lower the index and the absorption most for light polarised perpendicular to its layers. In our tests on four layered semiconductors, that index less the one within the layers was 0.2 to 0.6 too high, so a large birefringence may be half the real one, and a small one many times too small or of the wrong sign. If p, d or f levels of Sb form a band edge, spin–orbit coupling mixes them, which can shrink the spread between polarisations.", "The onsets share the error of HSE06's gap. In our tests on 31 oxides and halides of Zn, Cd, Ga, In, Ge, Sn or Sb, HSE06's gap was nearly always narrower than the measured one, by 0.55 eV on average.", "Coordinates of k are in the reciprocal axes of the conventional cell.", "The remaining notes are on the crystal's structure and ground state.", "The gap in r²SCAN+rVV10 is typically 20 to 30% too narrow, by our tests."], "caution": "The crystal's structure or ground state is in some doubt; see the notes after the results.", "values": {"refractive_index_at_long_wavelengths": 2.07, "electronic_permittivity": 4.3, "refractive_index_at_589_nm": 2.15, "refractive_index_at_589_nm_by_polarisation": {"at 3° from a": 2.08, "nearly perpendicular to the ab plane": 2.13, "along b": 2.24}, "birefringence_at_long_wavelengths": 0.134, "birefringence_at_589_nm": 0.16, "abbe_number": 19, "onset_of_direct_absorption_at_1_per_μm_eV": 4.02, "onset_above_band_gap_eV": 0.35, "onset_of_direct_absorption_at_10_per_μm_eV": 4.27, "direct_absorption_at_589_nm_per_μm": 0, "efficiency_of_an_ideal_solar_cell_0.5_μm_thick_by_direct_absorption_percent": 0.0}, "structure": {"cell": {"a": 18.975, "b": 4.083, "c": 5.958, "beta": 96.84}, "sites": [["Ca", "4i", 0.2413, 0, 0.2537], ["Sb", "4i", 0.0986, 0, 0.8411], ["Sb", "4i", 0.4127, 0, 0.708], ["O", "4i", 0.1007, 0, 0.1866], ["O", "4i", 0.2, 0, 0.8623], ["O", "4i", 0.3137, 0, 0.5929], ["O", "4i", 0.4046, 0, 0.0474]], "relaxed_in": "r²SCAN+rVV10", "starting_structure": "a guess, made by putting other elements into another crystal's structure, and relaxing or resizing it with learned potentials"}, "ground_state": {"method": "r²SCAN+rVV10", "program": "dft", "energy_above_hull_meV_per_atom": 16, "magnetic_order": "none"}, "notes_on_the_results": {"notes": ["Every transition is moved up by 0.70 eV, which makes the least direct gap 4.02 eV, as in HSE06. The band gap in HSE06 is 3.67 eV, and without phonons nothing is absorbed between the two.", "The transition across r²SCAN+rVV10's least direct gap, at a point near k = (0.03, 0.38, −0.49), is allowed: its Kane energy 2|p|²/m is 1.39 eV, as a mean over polarisations.", "Some polarisation reaches 1 per μm at 4.02 eV, and at 4.16 eV all of them do, a spread of 0.14 eV. The first polarisation lies along b and the last at 28° from a, 90° apart.", "Up to 11 eV, the mean ε₂, smoothed, has peaks of 4.2 at 4.7 eV, 5.4 at 6.3 eV and 4.9 at 8.9 eV.", "The remaining notes are on the crystal's structure and ground state.", "Learned potentials relaxed some other structures of this formula and put them higher, and DFT didn't calculate them, so one may still be lower."]}, "run_times": {"this_property": ["HSE06 single point with band energies (14 atoms, 25 k-points, bands at 10 k-points): 28 s on 16 vCPUs (AMD EPYC).", "r²SCAN+rVV10 single point with independent-particle optics, 2 runs (14 atoms, 80 k-points): 27 s (1 k-point for the optics, 34 empty bands) and 9.7 min (57 empty bands) on 4 vCPUs (AMD EPYC).", "Together these used 48 vCPU-minutes."]}}